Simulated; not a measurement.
{"formula": "YCu3Co4O12", "space_group": "Im-3", "property": "Bader charges", "method": {"name": "r²SCAN+U (U = 3 eV on Cu and 2.3 eV on Co), with Bader's analysis of the density", "program": "our DFT code", "known_error": "In our tests on over 100 crystals, our DFT code's and VASP's mean charges of an element differed by 0.01 e in the median, and by about 0.3 e at most, in perchlorates, where our DFT code's match a calculation with all the electrons."}, "notes": ["A Bader charge is not an oxidation state: in a salt it's usually smaller, and in an alloy it also counts how the atoms share the space.", "Our own script averages the atoms' charges, and gives any maximum of the density on a bond between two like atoms of a non-metal or metalloid to those atoms.", "The remaining notes are on the crystal's structure and ground state.", "In a compound of low-spin Fe, Co or Ni without moments, the gap in r²SCAN+U can be too wide as well as too narrow."], "structure": {"cell": {"a": 7.092}, "sites": [["Y", "2a", 0, 0, 0], ["Cu", "6b", 0, 0.5, 0.5], ["Co", "8c", 0.25, 0.25, 0.25], ["O", "24g", 0, 0.1733, 0.3045]], "relaxed_in": "r²SCAN+U (U = 3 eV on Cu and 2.3 eV on Co)", "starting_structure": "a calculated one from the Materials Project"}, "values": {"mean_charges_e": {"Y": 2.26, "Cu": 1.31, "Co": 1.56, "O": -1.04}, "mean_basin_volumes_Å3": {"Y": 11.1, "Cu": 8.4, "Co": 6.9, "O": 9.5}}, "ground_state": {"method": "r²SCAN+U", "program": "our DFT code", "energy_above_hull_meV_per_atom": 36, "magnetic_order": "none"}, "run_times": {"this_property": ["Our DFT code, r²SCAN+U single point with Bader charges (20 atoms, 6×6×6 k-mesh): 25 s on 4 vCPUs (AMD EPYC)."]}}